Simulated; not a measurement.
{"formula": "Cu2P2O7", "space_group": "C2/m", "property": "relaxed structure and formation energy", "method": {"name": "r²SCAN", "program": "dft", "known_error": "On oxides and halides in our tests, it missed measured formation enthalpies by 0.07 eV per atom and volumes by 1% on average. Its competing phases and elements may have used any of our builds. Put on one zero, their energies agreed within 0.13 meV per atom in nine of ten, but about one magnetic run in fifty ended in another state."}, "notes": ["The hull is built from a list of measured and predicted phases of these elements, in the same method. Most of those were relaxed by a learned potential and then loosely by DFT, which in a few left the potential's cell as it was.", "In our tests the cohesive energies of 22 transition metals missed by 0.4 eV per atom on average, and a compound carries its elements' errors in proportion.", "A label such as O1 counts that element's sites, in the structure's order.", "The formation energy is relative to fcc Cu, black P (measured enthalpies usually start from red P or else from white P, which lies higher) and O₂ molecules.", "Its gap is called direct or indirect in the zone of the magnetic cell, which is twice as large as the crystal's primitive cell and folds its bands.", "r²SCAN can choose the wrong magnetic order, or give one to a crystal that really has none."], "caution": "Some of these results are doubtful; see the notes after them.", "values": {"formation_energy_eV_per_atom": -1.808, "energy_above_hull_meV_per_atom": 0, "cohesive_energy_eV_per_atom": 4.94, "band_gap_eV": 1.59, "gap_is_direct": false, "least_direct_gap_eV": 1.63, "density_g_per_cm3": 4.12, "volume_Å3_per_atom": 11.02, "magnetic_order": "antiferromagnetic", "kind_of_order_is_decided_in_this_method": true, "net_moment_μB_per_formula_unit": 0.0, "dimensions_of_bonding": 3, "is_polar": false, "nearest_neighbours_Å": {"P–O": 1.51, "Cu–O": 1.92}, "neighbours": {"Cu": "6 O (2 at 1.92, 2 at 1.98 and 2 at 2.63 Å)", "P": "4 O (2 at 1.51, 1 at 1.55 and 1 at 1.58 Å)", "O1": "2 P at 1.58 Å (180° apart)", "O2": "1 P at 1.55 Å and 2 Cu at 1.98 Å", "O3": "1 P at 1.51 Å and 2 Cu at 1.92 and 2.63 Å"}, "shortest_distances_of_other_pairs_Å": {"Cu–Cu": 3.06}, "lowest_mixture_of_other_formulas": [{"formula": "Cu3(PO4)2", "space_group": "P-1", "share_of_atoms": 0.591, "formation_energy_eV_per_atom": -1.667, "structure_is_from": "the Materials Project"}, {"formula": "CuP2O6", "space_group": "C2/c", "share_of_atoms": 0.409, "formation_energy_eV_per_atom": -1.973, "structure_is_from": "the Materials Project"}], "energy_above_that_mixture_meV_per_atom": -16}, "measured": ["Measured on Cu2P2O7 (C2/c): density 4.15 g/cm³.", "Measured: volume 10.91 Å³/atom (diffraction)."], "structure": {"cell": {"a": 6.947, "b": 8.122, "c": 4.576, "beta": 110.08}, "sites": [["Cu", "4g", 0, 0.3118, 0], ["P", "4i", 0.199, 0, 0.4085], ["O", "2c", 0, 0, 0.5], ["O", "4i", 0.3786, 0, 0.7224], ["O", "8j", 0.2018, 0.1551, 0.2275]], "relaxed_in": "r²SCAN", "before_relaxation": {"source": "a calculated one from the Open Quantum Materials Database", "space_group": "P1", "cell": {"a": 4.461, "b": 5.221, "c": 5.329, "alpha": 101.26, "beta": 100.86, "gamma": 100.92}, "sites": [["Cu", "1a", 0, 0, 0], ["Cu", "1a", 0.0085, 0.377, 0.6046], ["P", "1a", 0.4172, 0.8985, 0.5037], ["P", "1a", 0.6021, 0.4803, 0.0872], ["O", "1a", 0.2294, 0.0664, 0.3652], ["O", "1a", 0.2377, 0.7385, 0.6606], ["O", "1a", 0.2836, 0.3005, 0.9174], ["O", "1a", 0.5147, 0.7043, 0.2848], ["O", "1a", 0.734, 0.0745, 0.6831], ["O", "1a", 0.7856, 0.3178, 0.2395], ["O", "1a", 0.7889, 0.6256, 0.9242]]}}, "notes_on_the_results": {"notes": ["DFT reaches this structure both by itself and after a learned potential has taken the relaxation's first steps. No distortion of lower symmetry was looked for, except any that an order of spins or orbitals brings, so the crystal may be unstable against one.", "The crystal's relaxation began in space group P1 with 11 atoms in the primitive cell, and ended within 0.03 Å of the higher symmetry of space group C2/m.", "Through its 6 O, Cu shares edges with 3 Cu, and corners with 6 P. Through its 4 O, P shares corners with 6 Cu and 1 P (P–O–P 180°).", "Another structure of this formula, a measured one (COD 9007764) in space group C2/c, lies 3 meV per atom below the crystal, which counts as a tie, and its volume is about 2% larger.", "The relaxed crystal is itself among the listed phases, and the Materials Project or the COD lists a sample in that entry's space group, which needn't be the relaxed crystal's.", "Without a U, the gap in r²SCAN of a compound with moments on an open d shell can be several times too narrow."]}, "run_times": {"relaxation_and_ground_state": ["The learned potential PET-MAD, first guess at the structure, which DFT may not use (11 atoms): 18 s on 4 vCPUs (Intel Xeon).", "r²SCAN single point, 3 runs (11 atoms): from 21 s (80 k-points, spin-polarised) to 21 s (175 k-points, light settings) on 4 vCPUs (Intel Xeon), summing to 63 s.", "r²SCAN single point, 19 runs (spin-polarised): from 9 s (11 atoms, 210 k-points, light settings) to 22 s (11 atoms, 360 k-points) on 16 vCPUs, summing to 4.4 min.", "r²SCAN relaxation, 5 runs (spin-polarised): from 18 s (11 atoms, 96 k-points, 6 steps) to 73 s (22 atoms, 162 k-points, 2 steps) on 16 vCPUs, summing to 2.8 min.", "r²SCAN single point with band energies, 3 runs (22 atoms, 162 k-points, spin-polarised): from 26 s (bands at 53 k-points) to 59 s (bands at 171 k-points) on 16 vCPUs, summing to 2.2 min.", "Together these used 2.6 vCPU-hours."]}}